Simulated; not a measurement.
{"property": "core-level binding energies and their shifts (XPS)", "surface": "bare amorphous InGaZnO₄", "species": "SiMe3(NHSiMe3) (hexamethyldisilazane), adsorbed whole. Its N is bonded to 1 Ga of the surface. It donates 1 hydrogen bond. Within the slab 2 Zn–O and 2 Ga–O bonds opened and 2 Zn–O and 1 Ga–O bonds formed.", "structure_from": "r²SCAN+rVV10 in our DFT code relaxed it, after a search with a learned potential. It's the lowest structure found in which the adsorbate stays whole, and its reactions, which may lead lower, weren't searched for. In that functional it lies at -2.25 eV from the clean slab and the free adsorbate.", "series": ["Core levels after adsorption of trimethylsilyl compounds, Me3SiX, on bare amorphous InGaZnO₄, changing the group X"], "slab": "The slab was cut from a glass that the learned potential PET-MAD-S 1.6 quenched from the melt, and that r²SCAN+rVV10 relaxed to zero stress. Its lower part is held, and carries three split water molecules. That potential placed the water, and annealed the slab, and r²SCAN+rVV10 then chose among several forms. Here its cell has 51 O, 12 Zn, 12 In, 12 Ga, 25 H, 2 Si, 6 C and N in all, on 1.16 nm², which makes 0.86 of the added species per nm². This is one patch of 1.2 nm² of one glass, whose sites differ from each other and from other patches'.", "definition": "A binding energy is the energy that takes one electron out of that atom's core shell, with the other electrons relaxed and the nuclei held, as in the main line of an X-ray photoelectron spectrum (XPS). It counts from the clean face's vacuum level, with the substrate's own lines held where they are on the clean face, as spectra are aligned in practice. A measured spectrum counts from the sample's Fermi level, and so lies several eV lower, so it's the distances between the lines here, the substrate's included, that compare with one. A shift is this line less the other, so that a positive one is a higher binding energy. Its initial-state part is the change in the depth of the shell's Kohn–Sham level without a hole, and its final-state part is the rest, which is negative where the hole is better screened. Satellites, multiplets and vibrations are left out.", "method": "Plane-wave PAW DFT in VASP 6.6.1, in r²SCAN, HSE06 and PBEsol, all on that one structure, with a cutoff of 450 eV, real-space projectors, Gaussian smearing of 0.05 eV, the Γ point, and the Coulomb kernel cut off across the vacuum. The PAW files are O, Zn, In_d, Ga_d, H, Si_GW, C and N_GW. Each energy is the difference of two self-consistent total energies, with and without the hole (ΔSCF). The hole is spherical and has no spin, and the rest of the core is frozen. The runs have no spin. The electron leaves the slab. Our own classical correction turns the thin slab, with a hole in every cell, into a thick solid with one hole. It treats the hole as a charge in a layered dielectric (after Komsa and Pasquarello, Phys. Rev. Lett. 110, 095505, 2013), whose permittivity is the slab's own answer to a field in r²SCAN. With a hole the bands' fillings are held, with few or no empty bands, so VASP's warnings of too few bands and of their order are expected. The energy is minimised until a step gains under 3 meV, or for at most 16 steps (twice, if those still gain over 30), in PBEsol from the ground state's orbitals, and then in each other functional from the last one's. That aims at the state which grows out of the ground state, though where the hole pulls an empty level down, electrons can drift into it. Charges are Bader's, from critic2, and count the hole's own. They're only a rough guide to a shift, since a hole makes its atom's basin swell, and the border between two atoms of one element moves easily. So a species' gain of Bader electrons overstates what the hole draws from the slab, most of all where its atom is bonded to the surface. A bond here is a distance within about 0.4 Å of the sum of two covalent radii.", "scale": "The calculation gives only differences, so each functional is made to match one measured line of each element, which no shift depends on: Si 2p3/2 at 107.1 eV in SiH4 gas (our estimate from the 107.3 eV that Ozaki et al., 2016 give for Si 2p, which we take for the doublet's centre); N 1s at 405.52 eV in NH3 gas (as given by Jana and Herbert, 2023); C 1s at 290.84 eV in CH4 gas (as given by Wang and Chong, 2025); Ga 2p3/2 at 1116.4 eV from the Fermi level in gallium (as given by the X-Ray Data Booklet), with HSE06 made to match r²SCAN on GaMe3 gas instead; Zn 2p3/2 at 1021.8 eV from the Fermi level in zinc (as given by the X-Ray Data Booklet), with HSE06 made to match r²SCAN on ZnMe2 gas instead; O 1s at 539.9 eV in H2O gas (as given by Ozaki et al., 2016); In 3d5/2 at 443.9 eV from the Fermi level in indium (as given by the X-Ray Data Booklet), with HSE06 made to match r²SCAN on InMe3 gas instead. ", "known_errors": "Our lab check was on OH, water and small molecules on oxides, half of them on TiO₂. r²SCAN missed 14 measured shifts between two lines of one element in one sample by 0.30 eV on average, or 11% of their mean size (HSE06 by 0.31 eV and PBEsol by 0.29 eV), and by 1.1 at most, and had the right sign in 14 of the 14 of 0.2 eV or more. It missed 4 distances between lines of unlike elements by 0.34 eV on average, or 0.16% (HSE06 by 0.26 eV and PBEsol by 0.53 eV), and by 0.5 at most. That met our own marks. It had no case like this one, with such a species on this sort of substrate, so these values' errors may be larger. The scale of Ga, Zn and In is set in a metallic crystal, and carries over to other materials less well. On such scales r²SCAN's binding energies of gases were off from measurements by -0.1 to +0.1 eV for Sn, -1.2 to -0.3 eV for Ti, -1.1 to -0.3 eV for Cr, +0.3 to +0.4 eV for Fe and +0.2 to +0.9 eV for Co (at most 0.3%), and no other element was tested. A distance between such a line and another element's has that error too, and shifts between like compounds should be surer. On the molecules by which we chose the PAW files, r²SCAN's shifts differed on average from those of all-electron PySCF, whose whole core relaxes, by 0.18 eV for Si (7%; 6 molecules; 0.11 eV in the final-state part alone), 0.04 eV for N (1%; 8 molecules; 0.02 eV in the final-state part alone), 0.05 eV for C (1%; 10 molecules; 0.03 eV in the final-state part alone), 0.04 eV for Ga (2%; 4 molecules; 0.29 eV in the final-state part alone), 0.14 eV for Zn (6%; 3 molecules; 0.29 eV in the final-state part alone), 0.03 eV for O (2%; 8 molecules; 0.05 eV in the final-state part alone) and 0.04 eV for In (2%; 3 molecules; 0.08 eV in the final-state part alone). In tests on a few insulators and semiconductors, a line moved by 0.03 eV on average and 0.16 at most with the holes twice as far apart, at the same coverage (21 holes, in PBEsol); by 0.03 eV on average and 0.10 at most with a thicker slab (9 holes, in PBEsol); by 0.01 eV on average and 0.08 at most with a finer k-mesh (15 holes, in PBEsol); by 0.03 eV on average and 0.13 at most with a cutoff of 600 eV and exact projectors (9 holes, in r²SCAN). Between our thin slabs of one compound, the distance of the substrate's own lines from each other varies by up to about 0.4 eV (0.7 in SrTiO₃). No shift of a surface species from a free molecule was checked against measurements, and such a one also has the error of the face's vacuum level. The lines are for this coverage, and include the field of the species in the other cells. In three PBEsol tests outside metals, a quarter of the coverage moved a line by 0.14 to 0.37 eV, or 14 to 27% of the species' change to the vacuum level. A line also depends on its structure: bonds 0.02 Å shorter moved one molecule's Hf 4f by 0.22 eV.", "not_calculated": "The lines of 3 further sorts of atom in or beside the species.", "substrate": {"about": "Its own lines are of a hole on one atom near the clean slab's middle, which is only 5 Å under its outermost atoms, moved by their initial-state shifts to the mean of that element's atoms there.", "binding_energy_eV": {"In 3d5/2": {"r²SCAN": 450.38, "HSE06": 450.5, "PBEsol": 450.19}, "Ga 2p3/2": {"r²SCAN": 1123.01, "HSE06": 1123.15, "PBEsol": 1122.76}, "Zn 2p3/2": {"r²SCAN": 1027.16, "HSE06": 1027.3, "PBEsol": 1027.0}, "O 1s": {"r²SCAN": 536.04, "HSE06": 536.05, "PBEsol": 536.09}}, "standard_deviation_of_those_atoms'_levels_in_r²SCAN_eV": {"In": 0.25, "Ga": 0.2, "Zn": 0.23, "O": 0.27}, "electronic_permittivity_in_the_slab's_middle_in_r²SCAN": 4.1, "change_of_the_vacuum_level_from_the_clean_face's_in_r²SCAN_eV": -1.09}, "lines": [{"line": "Si 2p3/2", "atom": "Si1", "which_is": "Si in SiMe3(NHSiMe3), bonded to N and 3 C", "atoms_like_it_with_itself": 2, "bond_lengths_ang": {"N": [1.84], "C": [1.85, 1.86, 1.86]}, "height_over_the_clean_face's_outermost_heavy_atom_ang": 0.6, "binding_energy_eV": {"r²SCAN": 106.69, "HSE06": 106.76, "PBEsol": 106.58}, "shifts": [{"from": "free SiMe3(NHSiMe3)'s Si bonded to N and 3 C", "eV": {"r²SCAN": 0.8, "HSE06": 0.84, "PBEsol": 0.69}, "initial-state_part_in_r²SCAN_eV": 1.83, "final-state_part_in_r²SCAN_eV": -1.03}], "in_r²SCAN": {"bader_charge_without_and_with_the_hole_e": [2.83, 1.99], "species'_gain_of_bader_electrons_with_the_hole": 0.14, "range_of_the_like_atoms'_initial-state_shifts_from_this_one_eV": [0.0, 0.17], "correction_for_the_hole's_images_already_included_eV": 2.97}}, {"line": "N 1s", "atom": "N2", "which_is": "N in SiMe3(NHSiMe3), bonded to H and 2 Si, and to Ga of the surface", "atoms_like_it_with_itself": 1, "bond_lengths_ang": {"H": [1.05], "Si": [1.83, 1.84], "surface Ga": [1.99]}, "hydrogen_bonds": ["donated to O, 1.85 Å from the H"], "height_over_the_clean_face's_outermost_heavy_atom_ang": 0.1, "binding_energy_eV": {"r²SCAN": 404.59, "HSE06": 404.7, "PBEsol": 404.57}, "shifts": [{"from": "free SiMe3(NHSiMe3)'s N bonded to H and 2 Si", "eV": {"r²SCAN": 1.48, "HSE06": 1.58, "PBEsol": 1.37}, "initial-state_part_in_r²SCAN_eV": 3.0, "final-state_part_in_r²SCAN_eV": -1.52}], "in_r²SCAN": {"bader_charge_without_and_with_the_hole_e": [-1.93, -1.58], "species'_gain_of_bader_electrons_with_the_hole": 0.26, "correction_for_the_hole's_images_already_included_eV": 2.89}}, {"line": "C 1s", "atom": "C3", "which_is": "C in SiMe3(NHSiMe3), bonded to 3 H and Si", "atoms_like_it_with_itself": 1, "bond_lengths_ang": {"H": [1.09, 1.09, 1.1], "Si": [1.85]}, "height_over_the_clean_face's_outermost_heavy_atom_ang": -0.9, "binding_energy_eV": {"r²SCAN": 289.3, "HSE06": 289.36, "PBEsol": 289.24}, "shifts": [{"from": "free SiMe3(NHSiMe3)'s C bonded to 3 H and Si", "eV": {"r²SCAN": -0.29, "HSE06": -0.25, "PBEsol": -0.39}, "initial-state_part_in_r²SCAN_eV": 1.0, "final-state_part_in_r²SCAN_eV": -1.29}], "in_r²SCAN": {"bader_charge_without_and_with_the_hole_e": [-0.86, -1.49], "species'_gain_of_bader_electrons_with_the_hole": 0.1, "correction_for_the_hole's_images_already_included_eV": 2.8}}, {"line": "C 1s", "atom": "C4", "which_is": "C in SiMe3(NHSiMe3), bonded to 3 H and Si", "atoms_like_it_with_itself": 5, "bond_lengths_ang": {"H": [1.09, 1.09, 1.09], "Si": [1.86]}, "height_over_the_clean_face's_outermost_heavy_atom_ang": 0.8, "binding_energy_eV": {"r²SCAN": 289.95, "HSE06": 290.02, "PBEsol": 289.89}, "shifts": [{"from": "free SiMe3(NHSiMe3)'s C bonded to 3 H and Si", "eV": {"r²SCAN": 0.36, "HSE06": 0.41, "PBEsol": 0.25}, "initial-state_part_in_r²SCAN_eV": 1.46, "final-state_part_in_r²SCAN_eV": -1.1}], "in_r²SCAN": {"bader_charge_without_and_with_the_hole_e": [-0.76, -1.44], "species'_gain_of_bader_electrons_with_the_hole": 0.11, "range_of_the_like_atoms'_initial-state_shifts_from_this_one_eV": [-0.08, 0.15], "correction_for_the_hole's_images_already_included_eV": 2.98}}, {"line": "Ga 2p3/2", "atom": "Ga5", "which_is": "surface Ga bonded to 3 O, and to N of the species", "atoms_like_it_with_itself": 1, "bond_lengths_ang": {"O": [1.8, 1.85, 1.86], "species N": [1.99]}, "height_over_the_clean_face's_outermost_heavy_atom_ang": -1.8, "binding_energy_eV": {"r²SCAN": 1123.09, "HSE06": 1123.2, "PBEsol": 1122.84}, "shifts": [{"from": "the substrate's own line", "eV": {"r²SCAN": 0.08, "HSE06": 0.04, "PBEsol": 0.08}, "initial-state_part_in_r²SCAN_eV": 0.01, "final-state_part_in_r²SCAN_eV": 0.07}], "in_r²SCAN": {"bader_charge_without_and_with_the_hole_e": [1.82, 2.18], "correction_for_the_hole's_images_already_included_eV": 2.69}}, {"line": "Zn 2p3/2", "atom": "Zn6", "which_is": "surface Zn bonded to 3 O", "atoms_like_it_with_itself": 1, "bond_lengths_ang": {"O": [1.83, 1.85, 2.0]}, "height_over_the_clean_face's_outermost_heavy_atom_ang": -1.2, "binding_energy_eV": {"r²SCAN": 1027.44, "HSE06": 1027.55, "PBEsol": 1027.31}, "shifts": [{"from": "the substrate's own line", "eV": {"r²SCAN": 0.29, "HSE06": 0.26, "PBEsol": 0.31}, "initial-state_part_in_r²SCAN_eV": 0.33, "final-state_part_in_r²SCAN_eV": -0.04}], "in_r²SCAN": {"bader_charge_without_and_with_the_hole_e": [1.26, 1.84], "correction_for_the_hole's_images_already_included_eV": 2.71}}, {"line": "Zn 2p3/2", "atom": "Zn7", "which_is": "surface Zn bonded to 3 O", "atoms_like_it_with_itself": 1, "bond_lengths_ang": {"O": [1.83, 1.94, 1.98]}, "height_over_the_clean_face's_outermost_heavy_atom_ang": -1.7, "binding_energy_eV": {"r²SCAN": 1028.03, "HSE06": 1028.18, "PBEsol": 1027.86}, "shifts": [{"from": "the substrate's own line", "eV": {"r²SCAN": 0.88, "HSE06": 0.89, "PBEsol": 0.87}, "initial-state_part_in_r²SCAN_eV": 0.87, "final-state_part_in_r²SCAN_eV": 0.01}], "in_r²SCAN": {"bader_charge_without_and_with_the_hole_e": [1.24, 1.8], "correction_for_the_hole's_images_already_included_eV": 2.67}}, {"line": "O 1s", "atom": "O8", "which_is": "surface O bonded to Ga and Zn", "atoms_like_it_with_itself": 1, "bond_lengths_ang": {"Ga": [1.81], "Zn": [1.85]}, "hydrogen_bonds": ["accepted from N, 1.85 Å from the H"], "height_over_the_clean_face's_outermost_heavy_atom_ang": -0.2, "binding_energy_eV": {"r²SCAN": 535.44, "HSE06": 535.41, "PBEsol": 535.61}, "shifts": [{"from": "the substrate's own line", "eV": {"r²SCAN": -0.59, "HSE06": -0.64, "PBEsol": -0.47}, "initial-state_part_in_r²SCAN_eV": -0.78, "final-state_part_in_r²SCAN_eV": 0.19}], "in_r²SCAN": {"bader_charge_without_and_with_the_hole_e": [-1.25, -0.75], "correction_for_the_hole's_images_already_included_eV": 2.76}}, {"line": "O 1s", "atom": "O9", "which_is": "surface O bonded to Zn, In and Ga", "atoms_like_it_with_itself": 1, "bond_lengths_ang": {"Zn": [1.98], "In": [2.07], "Ga": [2.09]}, "height_over_the_clean_face's_outermost_heavy_atom_ang": -2.3, "binding_energy_eV": {"r²SCAN": 536.29, "HSE06": 536.32, "PBEsol": 536.35}, "shifts": [{"from": "the substrate's own line", "eV": {"r²SCAN": 0.25, "HSE06": 0.27, "PBEsol": 0.26}, "initial-state_part_in_r²SCAN_eV": 0.54, "final-state_part_in_r²SCAN_eV": -0.29}], "in_r²SCAN": {"bader_charge_without_and_with_the_hole_e": [-1.27, -0.81], "correction_for_the_hole's_images_already_included_eV": 2.63}}], "agreement_of_the_functionals": {"shifts_whose_sign_they_agree_on": 8, "shifts_whose_sign_they_disagree_on": 0, "other_shifts_within_0.1_eV_of_zero_in_one_or_more": 1, "their_mean_span": "0.11 eV, or 19% of the shifts' mean size"}, "clean_face's_top_atoms'_binding_energies_in_r²SCAN_eV": ["Ga bonded to 4 O, 2.5 Å deep: 1122.68", "Ga bonded to 4 O, 1.2 Å deep: 1123.17", "Zn bonded to 3 O, 3.0 Å deep: 1027.48", "Zn bonded to 3 O, 1.9 Å deep: 1028.13", "O bonded to Ga and In, 0.0 Å deep: 535.19", "O bonded to 2 Ga and Zn, 3.1 Å deep: 536.43", "O bonded to Zn and 2 Ga, 0.9 Å deep: 537.14", "O bonded to Ga, Zn and In, 2.0 Å deep: 536.06", "O bonded to Ga, Zn and In, 2.1 Å deep: 536.50", "O bonded to 3 Ga, 2.8 Å deep: 535.98", "O bonded to 3 Ga, 1.5 Å deep: 537.15", "O bonded to 2 Ga, 0.4 Å deep: 535.70"], "structure": {"about": "In Å, with z along the outward normal. The atoms with lines are numbered, and the rest of the species and the slab's nearest atoms follow.", "cell_ang": [[10.829, 0.0, 0.0], [0.318, 10.751, 0.0], [0.0, 0.0, 25.0]], "atoms": ["Si1 0.00 0.00 0.00", "N2 0.58 1.68 -0.48", "C3 0.13 -1.16 -1.44", "C4 1.10 4.58 0.23", "Ga5 1.09 1.85 -2.40", "Zn6 3.25 3.85 -1.72", "Zn7 6.72 -0.14 -2.22", "O8 3.29 2.26 -0.78", "O9 6.48 -1.99 -2.90", "Si -0.10 3.16 0.33", "C -0.30 2.80 2.15", "H 0.67 2.58 2.61", "H -0.69 3.70 2.64", "H -0.98 1.98 2.39", "H 2.11 4.28 0.55", "H 0.76 5.36 0.92", "H 1.13 5.02 -0.77", "C -1.70 3.63 -0.47", "H -2.46 2.85 -0.42", "H -1.54 3.90 -1.52", "H -2.07 4.53 0.03", "C 1.14 -0.53 1.37", "C -1.79 0.03 0.51", "H 2.18 -0.53 1.03", "H 0.91 -1.55 1.68", "H 1.07 0.12 2.25", "H -1.99 0.38 1.53", "H -2.38 0.64 -0.18", "H -2.15 -1.00 0.44", "H -0.18 -2.14 -1.06", "H 1.14 -1.25 -1.84", "H -0.55 -0.90 -2.25", "H 1.60 1.73 -0.23", "O 1.54 3.57 -2.72", "Ga 3.91 1.03 -1.94", "O 7.78 1.36 -2.24", "O 3.83 5.41 -2.48", "O 0.04 1.21 -3.78", "O 2.40 0.66 -2.96", "O 5.01 -0.30 -1.33", "In 7.46 -1.89 -4.72", "Ga 4.77 -2.10 -1.68", "O 3.10 -2.28 -2.26", "In 6.89 -4.22 -1.71", "O 8.84 -3.91 -1.52", "O 0.73 -4.30 -2.99", "Ga 1.41 0.25 -4.70", "O 9.38 -5.58 -4.02", "O 5.48 -3.36 -0.62", "Ga 9.72 -3.97 -3.07", "O 5.02 1.97 -3.15", "Zn 6.48 -7.82 -2.85", "O 9.34 -2.70 -4.33", "O 1.42 -1.59 -4.75", "Zn -1.82 1.35 -3.69", "O 6.31 -5.91 -2.78", "Ga 2.49 -3.83 -2.89"]}, "run_times": ["the ground state of a slab in VASP, in PBEsol and then r²SCAN and then HSE06, with its answer to a field (121 atoms): 1,852 s on 16 vCPUs (AMD EPYC).", "a core hole of a slab in VASP, in PBEsol and then r²SCAN and then HSE06, 9 runs (121 atoms): 795 to 1,626 s each on 16 vCPUs (AMD EPYC, Intel Xeon)."]}